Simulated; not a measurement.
{"series": "A molecule parts over two of the surface's atoms (the proton's relay: H₂O; the surface: InP(100)-(2×2), ending in P dimers with one H each; the atoms to which its halves are drawn: In and PH)", "what_changes": "the etchant", "about": "These values are gathered from the members' own records, and the series may have further members that aren't given here. A pair of members is compared in the methods that have both. The methods disagree on it if two put it in opposite orders, each by more than any stated margin, and it's otherwise too close to tell if one is within that margin. Signs are counted likewise. A percentage is null where the mean size is within the margin. Agreement between methods doesn't show that they're right.", "quantities": [{"quantity": "the barrier from the lowest earlier minimum on the surface to the saddle, in eV", "methods_and_checks": ["Plane-wave PAW DFT on slabs in the DFT code, with no zero-point terms. A learned potential proposed the structures, r²SCAN+rVV10 converged them, and any other method is a single point on those. This sort of step hasn't been checked against measurements. Where 17 saddles from the same search were set against experiments, mostly for small molecules on silicon and metals, r²SCAN+rVV10's energy from the gas was off by 0.38 eV on average (70% of their mean size), and too low in 16. RPBE has no dispersion term, so can put a state that dispersion binds, as it does a large adsorbed molecule, far too high. The methods' agreement is therefore also counted without it."], "members": [{"member": "HCl", "note": "Its own record lists a doubt.", "r²SCAN+rVV10": 0.71, "HSE06-D3(BJ)": 0.83, "rev-vdW-DF2": 0.67, "RPBE": 0.75, "ωB97M-V": 0.84}, {"member": "HF", "r²SCAN+rVV10": 0.79, "HSE06-D3(BJ)": 0.99, "rev-vdW-DF2": 0.76, "RPBE": 0.87, "ωB97M-V": 1.05}], "agreement": {"margin": 0.03, "all methods but RPBE": {"on_each_member's_sign": {"agree": 2, "disagree": 0}, "on_each_pair's_order": {"agree": 1, "disagree": 0}}, "all methods": {"on_each_member's_sign": {"agree": 2, "disagree": 0}, "on_each_pair's_order": {"agree": 1, "disagree": 0}}, "HSE06-D3(BJ) against r²SCAN+rVV10": {"on_each_member's_sign": {"agree": 2, "disagree": 0}, "on_each_pair's_order": {"agree": 1, "disagree": 0}, "mean_difference": 0.16, "mean_absolute_difference_as_percent_of_the_mean_size": 21.3, "mean_absolute_difference_in_changes_between_members_as_percent_of_their_mean_size": 100.0}, "rev-vdW-DF2 against r²SCAN+rVV10": {"on_each_member's_sign": {"agree": 2, "disagree": 0}, "on_each_pair's_order": {"agree": 1, "disagree": 0}, "mean_difference": -0.035, "mean_absolute_difference_as_percent_of_the_mean_size": 4.7, "mean_absolute_difference_in_changes_between_members_as_percent_of_their_mean_size": 12.5}, "ωB97M-V against r²SCAN+rVV10": {"on_each_member's_sign": {"agree": 2, "disagree": 0}, "on_each_pair's_order": {"agree": 1, "disagree": 0}, "mean_difference": 0.195, "mean_absolute_difference_as_percent_of_the_mean_size": 26.0, "mean_absolute_difference_in_changes_between_members_as_percent_of_their_mean_size": 162.5}, "RPBE against r²SCAN+rVV10": {"on_each_member's_sign": {"agree": 2, "disagree": 0}, "on_each_pair's_order": {"agree": 1, "disagree": 0}, "mean_difference": 0.06, "mean_absolute_difference_as_percent_of_the_mean_size": 8.0, "mean_absolute_difference_in_changes_between_members_as_percent_of_their_mean_size": 50.0}}}, {"quantity": "the largest rise on the whole way from the reactants to the products, any desorption included, in eV", "methods_and_checks": ["Plane-wave PAW DFT on slabs in the DFT code, with no zero-point terms. A learned potential proposed the structures, r²SCAN+rVV10 converged them, and any other method is a single point on those. This sort of step hasn't been checked against measurements. Where 17 saddles from the same search were set against experiments, mostly for small molecules on silicon and metals, r²SCAN+rVV10's energy from the gas was off by 0.38 eV on average (70% of their mean size), and too low in 16. RPBE has no dispersion term, so can put a state that dispersion binds, as it does a large adsorbed molecule, far too high. The methods' agreement is therefore also counted without it."], "members": [{"member": "HCl", "note": "Its own record lists a doubt.", "r²SCAN+rVV10": 0.71, "HSE06-D3(BJ)": 0.83, "rev-vdW-DF2": 0.67, "RPBE": 0.75, "ωB97M-V": 0.84}, {"member": "HF", "r²SCAN+rVV10": 0.79, "HSE06-D3(BJ)": 0.99, "rev-vdW-DF2": 0.76, "RPBE": 0.87, "ωB97M-V": 1.05}], "agreement": {"margin": 0.03, "all methods but RPBE": {"on_each_member's_sign": {"agree": 2, "disagree": 0}, "on_each_pair's_order": {"agree": 1, "disagree": 0}}, "all methods": {"on_each_member's_sign": {"agree": 2, "disagree": 0}, "on_each_pair's_order": {"agree": 1, "disagree": 0}}, "HSE06-D3(BJ) against r²SCAN+rVV10": {"on_each_member's_sign": {"agree": 2, "disagree": 0}, "on_each_pair's_order": {"agree": 1, "disagree": 0}, "mean_difference": 0.16, "mean_absolute_difference_as_percent_of_the_mean_size": 21.3, "mean_absolute_difference_in_changes_between_members_as_percent_of_their_mean_size": 100.0}, "rev-vdW-DF2 against r²SCAN+rVV10": {"on_each_member's_sign": {"agree": 2, "disagree": 0}, "on_each_pair's_order": {"agree": 1, "disagree": 0}, "mean_difference": -0.035, "mean_absolute_difference_as_percent_of_the_mean_size": 4.7, "mean_absolute_difference_in_changes_between_members_as_percent_of_their_mean_size": 12.5}, "ωB97M-V against r²SCAN+rVV10": {"on_each_member's_sign": {"agree": 2, "disagree": 0}, "on_each_pair's_order": {"agree": 1, "disagree": 0}, "mean_difference": 0.195, "mean_absolute_difference_as_percent_of_the_mean_size": 26.0, "mean_absolute_difference_in_changes_between_members_as_percent_of_their_mean_size": 162.5}, "RPBE against r²SCAN+rVV10": {"on_each_member's_sign": {"agree": 2, "disagree": 0}, "on_each_pair's_order": {"agree": 1, "disagree": 0}, "mean_difference": 0.06, "mean_absolute_difference_as_percent_of_the_mean_size": 8.0, "mean_absolute_difference_in_changes_between_members_as_percent_of_their_mean_size": 50.0}}}, {"quantity": "the saddle's energy from the gas, in eV", "methods_and_checks": ["Plane-wave PAW DFT on slabs in the DFT code, with no zero-point terms. A learned potential proposed the structures, r²SCAN+rVV10 converged them, and any other method is a single point on those. This sort of step hasn't been checked against measurements. Where 17 saddles from the same search were set against experiments, mostly for small molecules on silicon and metals, r²SCAN+rVV10's energy from the gas was off by 0.38 eV on average (70% of their mean size), and too low in 16. RPBE has no dispersion term, so can put a state that dispersion binds, as it does a large adsorbed molecule, far too high. The methods' agreement is therefore also counted without it."], "members": [{"member": "HCl", "note": "Its own record lists a doubt.", "r²SCAN+rVV10": -0.22, "HSE06-D3(BJ)": -0.08, "rev-vdW-DF2": -0.15, "RPBE": 0.58, "ωB97M-V": 0.08}, {"member": "HF", "r²SCAN+rVV10": -0.3, "HSE06-D3(BJ)": -0.01, "rev-vdW-DF2": -0.21, "RPBE": 0.36, "ωB97M-V": 0.07}], "agreement": {"margin": 0.03, "all methods but RPBE": {"on_each_member's_sign": {"agree": 0, "disagree": 2}, "on_each_pair's_order": {"agree": 0, "disagree": 1}}, "all methods": {"on_each_member's_sign": {"agree": 0, "disagree": 2}, "on_each_pair's_order": {"agree": 0, "disagree": 1}}, "HSE06-D3(BJ) against r²SCAN+rVV10": {"on_each_member's_sign": {"agree": 1, "disagree": 0, "too_close_to_tell": 1}, "on_each_pair's_order": {"agree": 0, "disagree": 1}, "mean_difference": 0.215, "mean_absolute_difference_as_percent_of_the_mean_size": 82.7, "mean_absolute_difference_in_changes_between_members_as_percent_of_their_mean_size": 187.5}, "rev-vdW-DF2 against r²SCAN+rVV10": {"on_each_member's_sign": {"agree": 2, "disagree": 0}, "on_each_pair's_order": {"agree": 1, "disagree": 0}, "mean_difference": 0.08, "mean_absolute_difference_as_percent_of_the_mean_size": 30.8, "mean_absolute_difference_in_changes_between_members_as_percent_of_their_mean_size": 25.0}, "ωB97M-V against r²SCAN+rVV10": {"on_each_member's_sign": {"agree": 0, "disagree": 2}, "on_each_pair's_order": {"agree": 0, "disagree": 0, "too_close_to_tell": 1}, "mean_difference": 0.335, "mean_absolute_difference_as_percent_of_the_mean_size": 128.8, "mean_absolute_difference_in_changes_between_members_as_percent_of_their_mean_size": 87.5}, "RPBE against r²SCAN+rVV10": {"on_each_member's_sign": {"agree": 0, "disagree": 2}, "on_each_pair's_order": {"agree": 1, "disagree": 0}, "mean_difference": 0.73, "mean_absolute_difference_as_percent_of_the_mean_size": 280.8, "mean_absolute_difference_in_changes_between_members_as_percent_of_their_mean_size": 175.0}}}, {"quantity": "the adsorption energy, in eV", "methods_and_checks": ["Plane-wave PAW DFT on slabs in the DFT code, with no zero-point terms. A learned potential proposed the structures, r²SCAN+rVV10 converged them, and any other method is a single point on those. This sort of step hasn't been checked against measurements. Where 17 saddles from the same search were set against experiments, mostly for small molecules on silicon and metals, r²SCAN+rVV10's energy from the gas was off by 0.38 eV on average (70% of their mean size), and too low in 16. RPBE has no dispersion term, so can put a state that dispersion binds, as it does a large adsorbed molecule, far too high. The methods' agreement is therefore also counted without it."], "members": [{"member": "HCl", "note": "Its own record lists a doubt.", "HSE06-D3(BJ)": -0.91, "rev-vdW-DF2": -0.82, "RPBE": -0.17, "ωB97M-V": -0.76}, {"member": "HF", "HSE06-D3(BJ)": -1.0, "rev-vdW-DF2": -0.97, "RPBE": -0.51, "ωB97M-V": -0.98}]}, {"quantity": "the reaction energy, in eV", "methods_and_checks": ["Plane-wave PAW DFT on slabs in the DFT code, with no zero-point terms. A learned potential proposed the structures, r²SCAN+rVV10 converged them, and any other method is a single point on those. This sort of step hasn't been checked against measurements. Where 17 saddles from the same search were set against experiments, mostly for small molecules on silicon and metals, r²SCAN+rVV10's energy from the gas was off by 0.38 eV on average (70% of their mean size), and too low in 16. RPBE has no dispersion term, so can put a state that dispersion binds, as it does a large adsorbed molecule, far too high. The methods' agreement is therefore also counted without it."], "members": [{"member": "HCl", "note": "Its own record lists a doubt.", "r²SCAN+rVV10": -1.05, "HSE06-D3(BJ)": -0.95, "rev-vdW-DF2": -0.99, "RPBE": -0.73, "ωB97M-V": -1.08}, {"member": "HF", "r²SCAN+rVV10": -0.66, "HSE06-D3(BJ)": -0.35, "rev-vdW-DF2": -0.52, "RPBE": -0.26, "ωB97M-V": -0.58}], "agreement": {"margin": 0.03, "all methods but RPBE": {"on_each_member's_sign": {"agree": 2, "disagree": 0}, "on_each_pair's_order": {"agree": 1, "disagree": 0}}, "all methods": {"on_each_member's_sign": {"agree": 2, "disagree": 0}, "on_each_pair's_order": {"agree": 1, "disagree": 0}}, "HSE06-D3(BJ) against r²SCAN+rVV10": {"on_each_member's_sign": {"agree": 2, "disagree": 0}, "on_each_pair's_order": {"agree": 1, "disagree": 0}, "mean_difference": 0.205, "mean_absolute_difference_as_percent_of_the_mean_size": 24.0, "mean_absolute_difference_in_changes_between_members_as_percent_of_their_mean_size": 53.8}, "rev-vdW-DF2 against r²SCAN+rVV10": {"on_each_member's_sign": {"agree": 2, "disagree": 0}, "on_each_pair's_order": {"agree": 1, "disagree": 0}, "mean_difference": 0.1, "mean_absolute_difference_as_percent_of_the_mean_size": 11.7, "mean_absolute_difference_in_changes_between_members_as_percent_of_their_mean_size": 20.5}, "ωB97M-V against r²SCAN+rVV10": {"on_each_member's_sign": {"agree": 2, "disagree": 0}, "on_each_pair's_order": {"agree": 1, "disagree": 0}, "mean_difference": 0.025, "mean_absolute_difference_as_percent_of_the_mean_size": 6.4, "mean_absolute_difference_in_changes_between_members_as_percent_of_their_mean_size": 28.2}, "RPBE against r²SCAN+rVV10": {"on_each_member's_sign": {"agree": 2, "disagree": 0}, "on_each_pair's_order": {"agree": 1, "disagree": 0}, "mean_difference": 0.36, "mean_absolute_difference_as_percent_of_the_mean_size": 42.1, "mean_absolute_difference_in_changes_between_members_as_percent_of_their_mean_size": 20.5}}}]}